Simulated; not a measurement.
{"formula": "TlGaSe2", "space_group": "C2/c", "property": "relaxed structure and ground state", "method": {"name": "vdW-DF3-opt2", "program": "VASP 6.6.1", "in_general": "The crystal is relaxed with density functional theory in VASP, a plane-wave PAW code, using vdW-DF3-opt2, a nonlocal van der Waals functional, with spin. DFT starts from a learned potential's guess (PET-MAD or PET-OMat) where that lies near the starting structure, and from the starting structure too where the guess goes far. A few collinear magnetic orders are tried wherever a moment survives, and the relaxation keeps the starting symmetry unless such an order lowers it. All this is at 0 K, for perfectly ordered crystals, without zero-point energy, spin–orbit coupling or a Hubbard U. VASP gives the energies, forces and stresses, and our own optimiser moves the atoms and the cell, with the stress corrected for the finite cutoff.", "caveats": ["Spin–orbit coupling, which is left out, may narrow this gap. In our tests on 202 insulators with thallium, pooled over methods from PBE and r²SCAN to hybrids and G₀W₀, it took 0.15 eV off the gap in the median, and up to 1.0."]}, "values": {"volume_Å3_per_atom": 28.03, "density_g_per_cm3": 6.4, "formation_energy_eV_per_atom": -0.544, "band_gap_eV": 1.16, "least_direct_gap_eV": 1.16, "magnetic_order": "none"}, "structure": {"cell": {"a": 10.805, "b": 10.816, "c": 15.705, "beta": 102.23}, "sites": [["Tl", "8f", 0.059, 0.2179, 0.3938], ["Tl", "8f", 0.2166, 0.4479, 0.1195], ["Ga", "8f", 0.0968, 0.1743, 0.6622], ["Ga", "8f", 0.151, 0.4219, 0.8415], ["Se", "4e", 0, 0.4421, 0.25], ["Se", "4e", 0, 0.9679, 0.25], ["Se", "8f", 0.0622, 0.2909, 0.938], ["Se", "8f", 0.1998, 0.0569, 0.5642], ["Se", "8f", 0.2364, 0.2025, 0.2467]], "relaxed_in": "vdW-DF3-opt2", "starting_structure": "a measured one from the Crystallography Open Database", "before_relaxation": {"space_group": "C2/c", "cell": {"a": 10.779, "b": 10.776, "c": 15.663, "beta": 99.99}, "sites": [["Tl", "8f", 0.0353, 0.1891, 0.386], ["Tl", "8f", 0.2156, 0.4377, 0.1136], ["Ga", "8f", 0.1, 0.191, 0.662], ["Ga", "8f", 0.145, 0.438, 0.839], ["Se", "4e", 0, 0.426, 0.25], ["Se", "4e", 0, 0.946, 0.25], ["Se", "8f", 0.048, 0.312, 0.938], ["Se", "8f", 0.207, 0.062, 0.571], ["Se", "8f", 0.238, 0.19, 0.248]]}}, "measured": ["Measured at an unlisted temperature: a = 10.779 Å, b = 10.776 Å, c = 15.663 Å and β = 99.99° (Johnsen et al., Chemistry of Materials, 2011; COD 4000782). The relaxed volume is 0.1% larger. In the measured cell, the relaxed fractional coordinates put the farthest atom 0.41 Å from its measured place."], "notes_on_the_results": {"notes": ["Relaxed TlGaSe₂: space group C2/c, 32 atoms in the primitive cell, 28.03 Å³ per atom, 6.40 g/cm³", "Neighbours: Tl1 has 7 Se at 3.28 to 3.53 Å [1 more Se at 4.23 Å]. Tl2 has 7 Se at 3.30 to 3.76 Å [1 more Se at 4.09 Å]. Ga1 and Ga2 have 4 Se at 2.42 to 2.44 Å [GaSe₄ tetrahedron, angles 102 to 115°]. Se1, Se2 and Se5 have 2 Ga at 2.43 to 2.44 Å (102 to 105° apart) and 4 Tl at 3.28 to 3.49 Å. Se3 and Se4 have 2 Ga at 2.42 to 2.44 Å (103 to 105° apart) and 3 Tl at 3.28 to 3.76 Å. The shortest Ga–Ga distance is 3.78 Å, Tl–Ga 3.83 Å and Tl–Tl 3.83 Å.", "DFT ends in this structure both from the starting structure and from a learned potential's guess.", "Formation energy: −0.544 eV per atom, from hcp Tl (space group P6_3/mmc), α-Ga (space group Cmce) and trigonal Se (space group P3_121).", "Magnetism: no moments survive from a start with parallel spins.", "Band gap (vdW-DF3-opt2): 1.16 eV, direct, at Γ. Spin–orbit coupling, which is left out, may narrow this gap. In our tests on 202 insulators with thallium, pooled over methods from PBE and r²SCAN to hybrids and G₀W₀, it took 0.15 eV off the gap in the median, and up to 1.0."]}, "run_times": {"this_calculation": ["The learned potential PET-MAD, first guess at the structure, which DFT may not use (32 atoms): 17 s on 4 vCPUs (Intel Xeon).", "VASP, vdW-DF3-opt2 single point, 2 runs (32 atoms, 9 k-points, spin-polarised, light settings): 2.4 to 3.2 min each on 32 vCPUs (AMD EPYC).", "The learned potential PET-OMat, finite-difference Hessian to precondition DFT's relaxation, 5 runs (32 atoms): 10 to 13 s each on 4 vCPUs, summing to 59 s.", "VASP, vdW-DF3-opt2 relaxation, 5 runs (32 atoms): from 7.9 min (9 k-points, 5 steps) to 23 min (9 k-points, 13 steps) on 32 vCPUs (AMD EPYC), summing to 76 min.", "VASP, vdW-DF3-opt2 single point with band energies (32 atoms, 16 k-points, bands at 56 k-points): 18 min on 32 vCPUs (AMD EPYC).", "Together these used 53 vCPU-hours."]}}